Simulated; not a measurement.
{"formula": "Y4SbTeSe2", "space_group": "P2/m", "property": "orbital make-up of the electronic states", "method": {"name": "r²SCAN+rVV10, with Löwdin's projections of the states", "program": "our DFT code", "known_error": "In our tests on 61 crystals, our DFT code and VASP agreed within 0.05 eV on a centre and 1 point on a share nine times in ten, but another choice of orbitals often changes a share by 10 to 60% of itself, and typically moves a centre by 0.1 eV, or by 0.3 for an early metal's d and 0.7 for a metal's p."}, "notes": ["Our DFT code projects the states on free atoms' orbitals, made orthogonal by Löwdin's method, and our own script averages over energy, so counts and shares are approximate.", "A shell's centre is the mean energy of the middle 80% of its filled states, over all its element's atoms, and its marks are the means around their 10% and 90% points. Its count includes its share of the bonds, so a formally empty shell has one too.", "Energies are from the Fermi level, and states are counted down to −17 eV. A shell may have gaps between its marks, so its centre is a mean and needn't be a level. Weight in a distant band can pull a mark far out, and the centre too.", "Densities of states are of both spins, and are converged to about 5%, except beside narrow peaks and in dips. Those at the Fermi level are averaged over about 0.1 eV, so beside a steep edge they take in its tail.", "The rest of the states lies in shells that aren't named, such as most elements' outer s, or in no orbital, as between the atoms. Most metals' empty p shells aren't projected on, so their neighbours' counts and shares take in part of that weight.", "The d shell of Y is wide enough to take in part of the neighbours' states, so its weight in the filled states and at the Fermi level can be too high.", "These states are calculated without spin–orbit coupling, which would split Sb 5p, Se 4p and Te 5p."], "values": {"filled_shells": {"Y 4d": {"electrons_per_atom": 2.2, "centre_eV": null, "lower_mark_eV": null, "upper_mark_eV": -0.4}, "Sb 5s": {"electrons_per_atom": 1.5, "centre_eV": -10.02, "lower_mark_eV": -10.2, "upper_mark_eV": -9.1}, "Sb 5p": {"electrons_per_atom": 3.9, "centre_eV": -3.01, "lower_mark_eV": -4.7, "upper_mark_eV": -2.1}, "Te 5s": {"electrons_per_atom": 1.6, "centre_eV": -12.76, "lower_mark_eV": -12.9, "upper_mark_eV": -12.3}, "Te 5p": {"electrons_per_atom": 4.6, "centre_eV": -4.37, "lower_mark_eV": -5.7, "upper_mark_eV": -3.0}, "Se 4p": {"electrons_per_atom": 4.6, "centre_eV": -5.27, "lower_mark_eV": -6.2, "upper_mark_eV": -4.1}}, "states_at_the_fermi_level_per_eV_per_atom": 0.4, "mean_states_per_eV_per_atom_in_ranges_from_the_fermi_level": {"−1.5 to 0 eV": 0.25, "−0.3 to 0 eV": 0.35, "0 to 0.3 eV": 0.41, "0 to 1.5 eV": 0.65}, "shares_at_the_fermi_level_percent": {"Y 4d": 83, "Sb 5p": 3, "Se 4p": 3, "Te 5p": 3, "the rest": 8}, "states_at_the_fermi_level_per_eV_per_atom_of_its_element": {"Y 4d": 0.67, "Sb 5s": 0.005, "Sb 5p": 0.11, "Te 5s": 0.004, "Te 5p": 0.082, "Se 4p": 0.05}}, "structure": {"cell": {"a": 7.277, "b": 4.198, "c": 7.315, "beta": 109.37}, "sites": [["Y", "2m", 0.2344, 0, 0.7243], ["Y", "2n", 0.2494, 0.5, 0.269], ["Sb", "1a", 0, 0, 0], ["Te", "1e", 0.5, 0.5, 0], ["Se", "1f", 0, 0.5, 0.5], ["Se", "1g", 0.5, 0, 0.5]], "relaxed_in": "r²SCAN+rVV10", "starting_structure": "a calculated one from the Alexandria database"}, "ground_state": {"method": "r²SCAN+rVV10", "program": "our DFT code", "energy_above_hull_meV_per_atom": 23, "magnetic_order": "none"}, "notes_on_the_results": {"notes": ["Part of Y 4d lies far down, among the s bands, which pull its lower mark down to −9.5 eV, and can pull its centre too, which comes out at −3.51 eV, so neither is given as a value.", "Within 1.5 eV of the Fermi level the density of states, per eV and atom and averaged over about 0.1 eV, is highest (1.03) at the upper end of that range. Within 1.5 eV of the Fermi level it is lowest (0.057) at the lower end of that range."]}, "run_times": {"this_property": ["Our DFT code, r²SCAN+rVV10 single point with density of states (8 atoms, 225 k-points, 1,600-point k-mesh for the density of states): 40 s on 16 vCPUs (AMD EPYC)."]}}